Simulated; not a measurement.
{"formula": "CaCeAs2", "space_group": "R-3m", "property": "effective masses", "method": {"name": "r²SCAN+rVV10 without spin–orbit coupling or phonons, as the bare bands' conductivity masses, averaged over each edge's carriers at 300 K", "program": "The DFT code and BoltzTraP2 26.3.1"}, "notes": ["A carrier's mass is the harmonic mean over directions.", "The distance to the next band is the least at one k-point, among the states within 0.1 eV of the edge.", "A density-of-states mass gives the effective density of states at 300 K, and can lie under the conductivity mass where a band isn't parabolic.", "Spin–orbit coupling splits a degenerate valence top, and can make the holes' density-of-states mass lighter.", "Coordinates of k are in the reciprocal axes of the conventional cell.", "The remaining notes are on the crystal's structure and ground state.", "r²SCAN leaves the 4f electron of trivalent Ce at the Fermi level, which can make an insulator a metal. A partly filled 4f shell has several states in r²SCAN, and a calculation can end in one that is up to 0.1 eV per atom above the lowest."], "caution": "Some of these results are doubtful; see the notes after them.", "values": {"electron_mass_mₑ": 31, "electron_masses_by_direction_mₑ": {"in the ab plane": 33, "along c": 28}, "electron_density_of_states_mass_mₑ": 19, "effective_density_of_conduction_states_at_300_K_per_cm3": 2.1e+21, "conduction_bottom_at": "zone-boundary point k = (0, 0, 1.5)", "distance_to_the_next_conduction_band_eV": 0.05, "hole_mass_mₑ": 1.5, "hole_density_of_states_mass_mₑ": 2.3, "effective_density_of_valence_states_at_300_K_per_cm3": 8.9e+19, "valence_top_at": "Γ", "distance_to_the_next_valence_band_eV": 0.0}, "structure": {"cell": {"a": 4.23, "c": 20.334}, "sites": [["Ca", "3a", 0, 0, 0], ["Ce", "3b", 0, 0, 0.5], ["As", "6c", 0, 0, 0.2449]], "relaxed_in": "r²SCAN+rVV10", "starting_structure": "a calculated one from the Alexandria database"}, "ground_state": {"method": "r²SCAN+rVV10", "program": "dft", "energy_above_hull_meV_per_atom": 0, "magnetic_order": "none"}, "notes_on_the_results": {"notes": ["Two bands meet at the valence top, to within 5 meV.", "HSE06 puts the conduction bottom at zone-boundary point k = (0, 0.5, 1), so the electrons' masses may differ from these.", "The conduction band may be cerium's 4f, which r²SCAN misplaces.", "The remaining notes are on the crystal's structure and ground state.", "At its size, the gap in r²SCAN+rVV10 is typically 20 to 40% too narrow, by our tests, and can be under half the real one.", "Its Ce comes out tetravalent, with no moment, which is doubtful in a compound without N, O, F or Cl: in our tests Ce was trivalent in all 30 such compounds that had a gap and a measured structure, though most of their formulas ask for that. So the real crystal, if it exists, may have moments on Ce, and then a narrower gap or none, whatever the method's usual error."], "on_the_method": {"known_error": "We have no test on bands as narrow as its electrons', whose masses depend strongly on the functional, and whose real carriers often hop as small polarons."}}, "run_times": {"this_property": ["r²SCAN+rVV10 single point with band energies, 6 runs (4 atoms, 242 k-points): from 6 s (bands at 58 k-points) to 19 s (bands at 320 k-points) on 4 vCPUs (AMD EPYC), summing to 72 s.", "BoltzTraP2, band interpolation and Boltzmann transport (4 atoms, 10 bands, 623 irreducible k-points): 44 s on 4 vCPUs (AMD EPYC).", "Together these used 7.7 vCPU-minutes."]}}